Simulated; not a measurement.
{"formula": "Sc2HfZn5", "space_group": "I4/mmm", "property": "magnetic ordering temperature, exchange couplings and magnons", "method": {"name": "r²SCAN linear response, with a classical Monte Carlo", "program": "The DFT code and UppASD 6.0.2"}, "notes": ["The spins are turned slightly, with all the electrons free to relax, and the energy is mapped on E = −Σ J e·e over pairs of unit vectors, so a positive J favours parallel spins.", "The Curie–Weiss temperature is much rougher than an ordering temperature, and can have the wrong sign where couplings compete.", "A coupling's neighbours are the number of such pairs that an atom of its first site has, on average.", "The values leave out spin–orbit coupling."], "caution": "Some of these results are doubtful; see the notes after them.", "structure": {"cell": {"a": 4.512, "c": 13.309}, "sites": [["Sc", "4e", 0, 0, 0.2586], ["Hf", "2a", 0, 0, 0], ["Zn", "2b", 0, 0, 0.5], ["Zn", "8g", 0, 0.5, 0.1172]], "relaxed_in": "r²SCAN", "starting_structure": "a calculated one from the Alexandria database"}, "values": {"curie_temperature_K": 72, "mean_field_temperature_K": 94, "curie_weiss_temperature_K": 94, "model_keeps_the_order": true, "magnon_bandwidth_meV": 361, "spin_wave_stiffness_meV_Å2": 759, "exchange_stiffness_pJ_per_m": 1.2, "mean_spins_with_what_they_induce_μB": {"Sc": 0.27}, "chief_couplings": [{"pair": "Sc–Sc", "distance_Å": 3.2, "neighbours": 4, "J_meV": 4.84}, {"pair": "Sc–Sc", "distance_Å": 4.51, "neighbours": 4, "J_meV": -0.85}, {"pair": "Sc–Sc", "distance_Å": 6.38, "neighbours": 4, "J_meV": 0.45}, {"pair": "Sc–Sc", "distance_Å": 6.42, "neighbours": 1, "J_meV": 0.78}, {"pair": "Sc–Sc", "distance_Å": 6.88, "neighbours": 1, "J_meV": 0.36}, {"pair": "Sc–Sc", "distance_Å": 7.14, "neighbours": 8, "J_meV": 0.28}, {"pair": "Sc–Sc", "distance_Å": 7.38, "neighbours": 8, "J_meV": 0.19}]}, "ground_state": {"method": "r²SCAN", "program": "dft", "energy_above_hull_meV_per_atom": 78, "magnetic_order": "ferromagnetic", "kind_of_order_is_decided_in_this_method": false}, "notes_on_the_results": {"notes": ["No d or f shell in it has a moment of over 0.25 μB, so the model takes the atoms with the largest moments for its spins. Such moments needn't act as rigid spins, so its temperatures may be far off.", "In this calculation it is a metal.", "All of one atom's couplings add up to: Sc +24.3 meV. The model fades them out between 12 and 24 Å, and each sum is of the faded ones, though the chief couplings are given whole.", "In the model this order is stable against every small turn, so no spiral, canting or other order lies lower.", "Moments this small change their size as they turn, which the model leaves out, so the temperatures may be wrong by a factor of two or more.", "The magnons are from linear spin-wave theory without anisotropy. Their stiffness is the geometric mean of three principal values that run from 630 to 830 meV Å². The higher magnons would be broadened by the electrons' spin flips. The model holds these small moments at a fixed size, so its magnons may be far off.", "The response is on a k-mesh of 864 points, with a smearing of 0.1 eV.", "A metal's distant couplings converge slowly. In our test on 142 metals of up to 16 atoms, by the force theorem, a k-mesh 1.5 times as fine, with the couplings faded out by 36 Å, changed the mean-field temperature by a median 1%. It changed those stiffnesses and magnon speeds that we would give as values by a median 3%, and one in ten by over 14%, and it reversed the order's stability against small turns in 9 of the metals.", "The remaining notes are on the crystal's structure and ground state.", "The magnetic order is undecided, since a rougher run with opposed spins, which are slight within the atomic spheres, ended near or below parallel spins and wasn't followed up. DFT often gives a metal weak moments that the real one lacks, so this one's may not be real."]}, "run_times": {"this_property": ["r²SCAN single point (8 atoms, 100 k-points, spin-polarised, light settings): 6 s on 4 vCPUs (AMD EPYC).", "r²SCAN single point with exchange couplings (8 atoms, 864 k-points, spin-polarised): 6.9 min on 8 vCPUs (Intel Xeon).", "UppASD, classical Heisenberg Monte Carlo temperature scan with the model's ground state and spin waves (2 spins and 866 couplings per cell, supercells of some thousands of spins): 6.4 min on 2 vCPUs (AMD EPYC).", "Together these used 69 vCPU-minutes."]}}